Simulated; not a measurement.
{"subject": "Diffusion of one Co adatom on Cu(111)", "series": ["Adatoms on Cu(111), in which the adatom changes", "Co adatoms on metals' close-packed faces, in which the substrate's metal changes"], "substrate": "The cell has Cu₆₄ and one adatom, in 10.07 × 10.07 Å at 60°, and is 21.7 Å high. It was cut from the fcc crystal (a = 3.561 Å in r²SCAN+rVV10), with close-packed rows along x, and its lowest 32 atoms are held. The clean slab was relaxed in each semilocal method, also from one random shake, which found nothing lower by over 0.02 eV. No other reconstruction was tried, whatever the real face does.", "method": {"r²SCAN+rVV10": "Plane-wave PAW in the DFT code, with a cutoff of 510 eV (the middle of a smooth one), 3 × 3 k-points centred on Γ, Gaussian smearing of 0.15 eV extrapolated to zero, and a dipole correction. Spin is collinear, with a free moment. Each site and saddle is converged to 0.03 eV/Å on DFT's own forces, and each saddle's DFT curvature along its path is negative or nearly zero, unless a doubt says otherwise. Forces had an SCF tolerance of 1e-6 eV an atom, which is looser than the default. Each energy had the default, and the program's search for lower electronic states.", "PBEsol": "Converged in the same way at its own lattice constant (+0.1%), with a cutoff of 420 eV. Its points began at r²SCAN+rVV10's, and it had no search of its own for other sites or paths.", "RPBE": "Converged in the same way at its own lattice constant (+3.2%), with a cutoff of 420 eV. Its points began at r²SCAN+rVV10's, and it had no search of its own for other sites or paths.", "search": "The learned potential PET-OMat-S v1.0.0, corrected to this case's 10 r²SCAN+rVV10 points, proposed the structures. From 6 unlike places it found 2 sites and traced 1 path between sites, and 6 exchanges with one surface atom, of which DFT followed the lowest if it came within about 0.6 eV of the hops. Every energy here is DFT's, but which sites a saddle joins, and the stability of each point in other directions, rest on that corrected potential. An exchange that DFT didn't follow can still end far below the adatom's lowest site.", "left_out": "The energies have no zero-point or thermal part, and no spin–orbit coupling. The cell is neutral, and the surface has no defects but those named."}, "known_errors": ["Against 87 measured barriers on flat faces, mostly of metals, r²SCAN+rVV10's median error is 26% (0.08 eV), more often too high than too low, which misses our mark of 20%. Between cases that share an adatom or a substrate and differ by over 0.1 eV, it has the right order in 169 of 186 pairs, with a mean error of 47% of the mean difference. The measurements have errors too, and those of different laboratories sometimes differ severalfold. On the 67 that all three have, the median errors are 25% in r²SCAN+rVV10, 26% in PBEsol and 19% in RPBE.", "Against 26 measured adsorption energies of metal atoms, nearly all on metals, r²SCAN+rVV10's median error is 26% (0.53 eV; always guessing the measured median gives 15%), and it binds too strongly in 21. That misses our mark of 10%.", "A harder search from other starts, begun on another potential, was made for 24 random cases of this sort. It changed none of 31 barriers by over 0.03 eV, and 2 more had a value in only one of the searches. Rearranged structures are only met by chance, and it met one over 0.1 eV below the usual search's lowest in 1 of those cases. In one its lowest site was 1.6 eV (20%) higher.", "In 15 random cases on flat metals, two more layers with a finer k-mesh and more vacuum changed barriers by a mean of 0.01 eV (2% of their mean size) and at most 0.03 eV, and adsorption energies by a mean of 0.04 eV (1% or less of their mean size) and at most 0.14 eV. In 1 case the larger cell gave no barrier. In one more the two cells' lowest sites were unlike structures, 2.8 eV apart.", "In 11 random cases on flat metals, a wider cell changed barriers by a mean of 0.01 eV (3% of their mean size) and at most 0.07 eV, and adsorption energies by a mean of 0.04 eV (1% of their mean size) and at most 0.11 eV. In one more the two cells' lowest sites were unlike structures, 1.1 eV apart."], "meanings": "An adsorption energy is from the clean slab and the free atom, and is negative where the atom binds. A barrier for hopping is the highest saddle on the lowest route that was found from the adatom's lowest site to a copy of it, less that site's energy. A structure counts as rearranged, and not as a site, if an atom of the slab has left its place, or if the adatom lies over 2 Å below where it would touch the slab from above (by covalent radii).", "energies_eV": {"barrier for hopping, in the easiest direction": {"r²SCAN+rVV10": 0.037, "PBEsol": 0.05, "RPBE": 0.042}, "adsorption energy": {"r²SCAN+rVV10": -3.142, "PBEsol": -3.315, "RPBE": -2.401}}, "agreement_between_methods": ["The barrier for hopping spans 0.013 eV among these 3 methods, or 30% of their mean size.", "The adsorption energy spans 0.914 eV among these 3 methods, or 31% of their mean size.", "They agree on the sign of each energy that more than one of them gives."], "rates_per_second": {"about": "At 25, 100, 250 and 400 °C, for crossing one copy of that saddle from the site that its barrier counts from, by transition-state theory with no tunnelling or recrossing. Every method takes r²SCAN+rVV10's prefactors, which treat the adatom alone, on a held slab, as a quantum harmonic oscillator. The prefactors haven't been checked against measurements, and an error of 0.1 eV in a barrier changes a rate 49-fold at 25 °C and 5.6-fold at 400 °C.", "hopping, in the easiest direction": {"prefactor": "2.1e12, 2.1e12, 2.1e12, 2.1e12 (from vibrations of 2.8, 2.8 and 5.9 THz at the site, and 3.7 and 5.9 THz across the saddle)", "note": "The barrier is under 3 kT from 25 °C in r²SCAN+rVV10, PBEsol and RPBE. The motion is then no longer by separate hops, and the rate is only a scale.", "r²SCAN+rVV10": "5.0e11, 6.7e11, 9.3e11, 1.1e12", "PBEsol": "3.0e11, 4.4e11, 6.9e11, 8.9e11", "RPBE": "4.1e11, 5.7e11, 8.3e11, 1.0e12", "fastest_over_slowest": "1.7, 1.5, 1.3, 1.3"}}, "routes_in_r²SCAN+rVV10": {"barrier for hopping, in the easiest direction": "Routes of this height span the whole plane. On the corrected potential one of them has 2 moves, of 1.5 and 1.4 Å, and advances by (1.3, -2.2) Å."}, "sites_and_saddles_in_r²SCAN+rVV10": {"lowest site": {"place": "an fcc hollow (above no atom of the second layer)", "nearest_neighbours_A": "1 Cu at 2.36, 2 Cu at 2.37", "height_over_the_clean_slab's_outermost_atom_A": 1.82, "most_displaced_atom_of_the_slab": "Cu, by 0.04 Å", "adatom's_Bader_charge_e": 0.21, "adatom's_Hirshfeld_moment_muB": 2.11, "cell's_moment_muB": 2.12, "change_in_the_work_function_eV": -0.54, "atoms_around_the_adatom_A": "Co 0.00 0.00 0.00; Cu -1.29 -0.74 -1.84; Cu 1.30 -0.74 -1.84; Cu 0.01 1.50 -1.84; Cu 0.01 -2.88 -1.79; Cu -2.50 1.46 -1.79; Cu 2.51 1.46 -1.79; Cu 0.01 -1.44 -3.87; Cu -1.25 0.74 -3.87; Cu 1.27 0.74 -3.86"}, "saddle of the hop": {"energy_over_the_lowest_site_eV": 0.037, "place": "a bridge", "nearest_neighbours_A": "2 Cu at 2.32, 1 Cu at 2.65", "height_over_the_clean_slab's_outermost_atom_A": 1.81, "most_displaced_atom_of_the_slab": "Cu, by 0.12 Å", "adatom's_Bader_charge_e": 0.2, "adatom's_Hirshfeld_moment_muB": 2.13, "cell's_moment_muB": 2.07, "change_in_the_work_function_eV": -0.52, "adatom's_rough_share_of_the_motion_along_the_path": 0.98, "atoms_around_the_adatom_A": "Co 0.00 0.00 0.00; Cu 1.35 0.09 -1.88; Cu -1.35 0.09 -1.88; Cu 0.00 -2.02 -1.72; Cu 0.00 2.20 -1.72; Cu 2.53 -2.10 -1.80; Cu -2.53 -2.10 -1.80; Cu 2.53 2.28 -1.80; Cu -2.53 2.28 -1.80; Cu 0.00 -0.63 -3.86"}, "other site 1": {"energy_over_the_lowest_site_eV": 0.012, "place": "an hcp hollow (above an atom of the second layer)", "nearest_neighbours_A": "3 Cu at 2.37", "height_over_the_clean_slab's_outermost_atom_A": 1.83, "most_displaced_atom_of_the_slab": "Cu, by 0.04 Å", "adatom's_Bader_charge_e": 0.21, "adatom's_Hirshfeld_moment_muB": 2.11, "cell's_moment_muB": 2.12, "change_in_the_work_function_eV": -0.55, "atoms_around_the_adatom_A": "Co 0.00 0.00 0.00; Cu -1.29 0.74 -1.84; Cu 1.30 0.74 -1.84; Cu 0.00 -1.50 -1.84; Cu 0.00 2.89 -1.80; Cu -2.50 -1.45 -1.80; Cu 2.51 -1.45 -1.80; Cu 0.00 -0.01 -3.88"}}, "clean_surface": {"work_function_eV": {"r²SCAN+rVV10": 4.93, "PBEsol": 4.93, "RPBE": 4.6}, "top_layer's_d_band_centre_from_the_Fermi_level_eV": {"r²SCAN+rVV10": {"Cu": -2.63}}}, "free_atom": {"moment_muB": {"r²SCAN+rVV10": 3.0, "PBEsol": 3.0, "RPBE": 3.0}}, "run_times": ["r²SCAN+rVV10 relaxation of a bulk metal in the DFT code (1 atoms): 8 s on 8 vCPUs (AMD EPYC).", "r²SCAN+rVV10 relaxation of a clean slab (64 atoms): 268 s on 16 vCPUs (AMD EPYC).", "search for sites and paths on the learned potential PET-OMat-S v1.0.0 (65 atoms): 107 s on 8 vCPUs (AMD EPYC).", "r²SCAN+rVV10 single points that steer the search in the DFT code, 3 runs (65 atoms): 161 to 422 s each on 16 vCPUs (AMD EPYC).", "search for sites and paths on the learned potential PET-OMat-S v1.0.0, corrected to the DFT points so far, 6 runs (65 atoms): 40 to 190 s each on 8 vCPUs (AMD EPYC, Intel Xeon).", "r²SCAN+rVV10 points that settle a minimum, and its search for lower states, in the DFT code, 3 runs (65 atoms): 331 to 461 s each on 16 vCPUs (AMD EPYC).", "r²SCAN+rVV10 points that settle a saddle, and its search for lower states, in the DFT code (65 atoms): 752 s on 16 vCPUs (AMD EPYC).", "r²SCAN+rVV10 single point of a clean slab, with the search for lower states, in the DFT code (64 atoms): 305 s on 16 vCPUs (AMD EPYC).", "r²SCAN+rVV10 states of a free atom in the DFT code (1 atoms): 152 s on 8 vCPUs (AMD EPYC).", "r²SCAN+rVV10 single points for the adatom's vibrations in the DFT code, 2 runs (65 atoms): 651 to 1,094 s each on 16 vCPUs (AMD EPYC).", "PBEsol relaxation of a bulk metal in the DFT code (1 atoms): 7 s on 8 vCPUs (AMD EPYC).", "PBEsol relaxation of a clean slab, 2 runs (64 atoms): 11 to 136 s each on 16 vCPUs (AMD EPYC).", "PBEsol single point of a clean slab, with the search for lower states, in the DFT code (64 atoms): 141 s on 16 vCPUs (AMD EPYC).", "PBEsol states of a free atom in the DFT code (1 atoms): 26 s on 8 vCPUs (AMD EPYC).", "PBEsol points that settle a minimum, and its search for lower states, in the DFT code, 2 runs (65 atoms): 223 to 268 s each on 16 vCPUs (AMD EPYC).", "PBEsol points that settle a saddle, and its search for lower states, in the DFT code (65 atoms): 655 s on 16 vCPUs (AMD EPYC).", "RPBE relaxation of a bulk metal in the DFT code (1 atoms): 6 s on 8 vCPUs (AMD EPYC).", "RPBE relaxation of a clean slab, 2 runs (64 atoms): 14 to 157 s each on 16 vCPUs (AMD EPYC).", "RPBE single point of a clean slab, with the search for lower states, in the DFT code (64 atoms): 157 s on 16 vCPUs (AMD EPYC).", "RPBE states of a free atom in the DFT code (1 atoms): 30 s on 8 vCPUs (AMD EPYC).", "RPBE points that settle a minimum, and its search for lower states, in the DFT code, 2 runs (65 atoms): 254 to 258 s each on 16 vCPUs (AMD EPYC).", "RPBE points that settle a saddle, and its search for lower states, in the DFT code (65 atoms): 715 s on 16 vCPUs (AMD EPYC)."]}